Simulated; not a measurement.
{"formula": "Na2Sc2TiS6", "space_group": "C2/m", "property": "spin–orbit splittings at the band edges", "method": {"name": "r²SCAN with spin–orbit coupling", "program": "dft", "known_error": "In our tests on 11 semiconductors with no atom heavier than tellurium, r²SCAN's split-off energies were typically 5% under the measured ones (in Carrier and Wei, arXiv:cond-mat/0403409), while its gaps are usually too narrow, and its spin splittings have had only one test against measurement (Sakano et al., arXiv:1205.3005)."}, "notes": ["The bands, and so the gap, were made self-consistent with spin–orbit coupling, with no atom moved.", "The crystal has an inversion, which with time reversal keeps every level twofold, so no band's spins are split.", "Coordinates of k are in the reciprocal axes of the conventional cell.", "The remaining notes are on the crystal's structure and ground state.", "The gap in r²SCAN is typically 20 to 30% too narrow, by our tests."], "structure": {"cell": {"a": 6.355, "b": 10.924, "c": 7.009, "beta": 107.79}, "sites": [["Na", "4g", 0, 0.1697, 0], ["Sc", "4h", 0, 0.3331, 0.5], ["Ti", "2c", 0, 0, 0.5], ["S", "4i", 0.2467, 0, 0.2905], ["S", "8j", 0.2311, 0.1598, 0.711]], "relaxed_in": "r²SCAN", "starting_structure": "a calculated one from the Alexandria database"}, "values": {"r²SCAN_gap_without_the_coupling_eV": 1.21, "r²SCAN_gap_with_the_coupling_eV": 1.19, "valence_top_at": "Γ", "conduction_bottom_at": "zone-boundary point k = (0.5, 0.5, −0.5)", "valence_spin_splitting_meV": 0, "valence_spin_splitting_coefficient_α_eV_Å": 0, "conduction_spin_splitting_meV": 0, "conduction_spin_splitting_coefficient_α_eV_Å": 0}, "ground_state": {"method": "r²SCAN", "program": "dft", "energy_above_hull_meV_per_atom": 18, "magnetic_order": "none"}, "notes_on_the_results": {"notes": ["Without the coupling, neither edge is a threefold level that lies clear of the other bands, so no split-off energy is given."]}, "run_times": {"this_property": ["r²SCAN+SOC single point with band energies (11 atoms, 45 k-points, with a search for the band edges over many further k-points): 21 s on 16 vCPUs (Intel Xeon)."]}}